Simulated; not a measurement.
{"material": "InSb/Hg₀.₂₅Mg₀.₇₅Te on InSb(110)", "family": "junctions between semiconductors of different families", "design": {"substrate": "InSb", "face": "110", "first": "InSb", "second": "Hg0.25Mg0.75Te"}, "junction": "InSb/Hg₀.₂₅Mg₀.₇₅Te on InSb(110)", "substrate": "InSb", "face": "110", "method": "VASP. Each layer is strained to the substrate's lattice and relaxed in r²SCAN+rVV10. Its band edges are HSE06's, plus the shift that spin–orbit coupling gives the valence edge in r²SCAN. A superlattice of the two, relaxed in r²SCAN, lines them up. An alloy's conduction edge is the centre of its lowest unfolded valley. Its valence edge comes from the centre of its cell's three top levels, split again by the standard three-band formula, with its parents' calculated splitting under this strain and the cell's own strength of spin–orbit coupling.", "check_against_measurements": {"summary": "Against 14 measured junctions between families, the barrier for holes missed by 0.38 eV on average and by up to 0.75. Ten have germanium or its tin alloy as one side, six of them from one laboratory, and all ten steps came out too large in size. Only two join a III–V to a II–VI, and both came out about 0.2 eV too small. The other two, with silicon and copper chloride, came out 0.6 eV too small, and silicon-rich layers were left out of these rules after that was seen. Ten were measured on (001), where the offset depends on the interface's make-up, and all were calculated on (110). Barriers for electrons missed by 0.34 on average, their changes were no better than predicting none, and the gaps weren't scored.", "properties": {"barrier for holes": {"bar": "missed, with values 0.38 eV off on average against a bar of 0.34, though its error in a change is 0.17 where predicting no change has 0.49", "least_change_taken_as_resolved": "0.65 eV"}}, "failed": {"barrier for electrons": "an error in a change of 0.34 eV, against a bar of 0.17 and 0.33 for predicting no change"}}, "limits": "The atoms are at rest and the interfaces abrupt. Each layer is taken as coherent and uniform, whether or not it could be grown so. This method's gaps are mostly too small, by up to about 0.3 eV in cubic III–V compounds, 0.5 in cubic II–VI ones and 0.9 in ZnO, so it can close a narrow gap that is really open. Real interfaces between families mix and dope each other, which is left out. Against the centre of the top levels in cells of 256 atoms, in r²SCAN without spin–orbit coupling, an alloy's valence edge was mostly within 0.04 eV, but up to 0.12 too low in alloys of very unlike anions, whose highest, partly localised level lay up to 0.18 above it. The small cell also mixes the valleys, so the conduction edge can lie 0.3 eV above the cell's lowest level, and is then uncertain by about 0.1.", "definition": "A barrier is the step in energy that a carrier meets in passing from the first layer into the second, as the mean of the superlattice's two interfaces. For electrons it is the second layer's conduction edge less the first's, and for holes the first layer's valence edge less the second's.", "barriers_eV": {"HSE06": {"electrons": 0.59, "holes": 1.095}, "HSE06 with spin–orbit coupling": {"electrons": 0.59, "holes": 1.111}}, "alignment_as_calculated": "of type I, with both carriers in the first layer, though its smaller barrier is near enough to zero for the method's error to change the type", "first_layer": {"material": "InSb", "cell": "four atoms", "unstrained_a_by_Vegards_law_A": 6.527, "mean_strain_in_plane_percent": 0.0, "strain_along_growth_axis_percent": 0.0, "mean_tensile_stress_in_plane_GPa": 0.0, "mean_bond_lengths_A": {"In–Sb": 2.826}, "band_gap_eV": {"HSE06": 0.308, "HSE06 with spin–orbit coupling": 0.077}, "HSE06_valleys_above_conduction_edge_eV": {"Γ": [-0.0], "L": [0.74, 0.74, 0.74, 0.74], "Δ": [1.42, 1.42, 1.42], "X": [1.55, 1.55, 1.55]}, "r2SCAN_splitting_of_top_two_valence_bands_eV": 0.0, "structure_before_relaxing": {"cell_A": [[4.615, 0.0, 0.0], [0.0, 6.527, 0.0], [0.0, 0.0, 4.615]], "symbols": ["In", "Sb", "In", "Sb"], "positions_A": [[0.0, 0.0, 1.154], [0.0, 1.632, 3.461], [2.308, 3.264, 3.461], [2.308, 4.895, 1.154]]}, "structure_after_relaxing": {"cell_A": [[4.615, 0.0, 0.0], [0.0, 6.527, 0.0], [0.0, 0.0, 4.615]], "symbols": ["In", "Sb", "In", "Sb"], "positions_A": [[0.0, 0.0, 1.154], [0.0, 1.632, 3.461], [2.308, 3.264, 3.461], [2.308, 4.895, 1.154]]}}, "second_layer": {"material": "Hg0.25Mg0.75Te", "cell": "one special quasirandom structure of 32 atoms", "unstrained_a_by_Vegards_law_A": 6.473, "mean_strain_in_plane_percent": 0.83, "strain_along_growth_axis_percent": -0.89, "mean_tensile_stress_in_plane_GPa": 0.5, "mean_bond_lengths_A": {"Hg–Te": 2.846, "Mg–Te": 2.799}, "band_gap_eV": {"HSE06": 1.993, "HSE06 with spin–orbit coupling": 1.777}, "HSE06_valleys_above_conduction_edge_eV": {"Γ": [0.0], "L": [1.11, 1.11, 1.19, 1.18], "X": [1.16, 1.14, 1.19], "Δ": [1.27, 1.25, 1.29]}, "splitting_of_top_two_valence_bands_from_its_parents_under_this_strain_eV": 0.053, "small_cells_own_highest_level_above_the_valence_edge_eV": 0.008, "structure_before_relaxing": {"cell_A": [[9.231, 0.0, 0.0], [0.0, 13.054, 0.0], [0.0, 0.0, 9.109]], "symbols": ["Hg", "Te", "Hg", "Te", "Mg", "Te", "Mg", "Te", "Mg", "Te", "Hg", "Te", "Mg", "Te", "Mg", "Te", "Mg", "Te", "Hg", "Te", "Mg", "Te", "Mg", "Te", "Mg", "Te", "Mg", "Te", "Mg", "Te", "Mg", "Te"], "positions_A": [[0.0, 0.0, 1.139], [0.0, 1.632, 3.416], [2.308, 3.264, 3.416], [2.308, 4.895, 1.139], [0.0, 0.0, 5.693], [0.0, 1.632, 7.97], [2.308, 3.264, 7.97], [2.308, 4.895, 5.693], [0.0, 6.527, 1.139], [0.0, 8.159, 3.416], [2.308, 9.79, 3.416], [2.308, 11.422, 1.139], [0.0, 6.527, 5.693], [0.0, 8.159, 7.97], [2.308, 9.79, 7.97], [2.308, 11.422, 5.693], [4.615, 0.0, 1.139], [4.615, 1.632, 3.416], [6.923, 3.264, 3.416], [6.923, 4.895, 1.139], [4.615, 0.0, 5.693], [4.615, 1.632, 7.97], [6.923, 3.264, 7.97], [6.923, 4.895, 5.693], [4.615, 6.527, 1.139], [4.615, 8.159, 3.416], [6.923, 9.79, 3.416], [6.923, 11.422, 1.139], [4.615, 6.527, 5.693], [4.615, 8.159, 7.97], [6.923, 9.79, 7.97], [6.923, 11.422, 5.693]]}, "structure_after_relaxing": {"cell_A": [[9.231, 0.0, 0.0], [0.0, 13.054, 0.0], [0.0, 0.0, 9.073]], "symbols": ["Hg", "Te", "Hg", "Te", "Mg", "Te", "Mg", "Te", "Mg", "Te", "Hg", "Te", "Mg", "Te", "Mg", "Te", "Mg", "Te", "Hg", "Te", "Mg", "Te", "Mg", "Te", "Mg", "Te", "Mg", "Te", "Mg", "Te", "Mg", "Te"], "positions_A": [[-0.002, -0.014, 1.126], [0.002, 1.616, 3.441], [2.309, 3.271, 3.41], [2.308, 4.933, 1.1], [-0.009, -0.049, 5.695], [-0.003, 1.67, 7.897], [2.308, 3.25, 7.94], [2.308, 4.941, 5.715], [0.002, 6.52, 1.134], [-0.031, 8.148, 3.403], [2.314, 9.777, 3.4], [2.34, 11.423, 1.086], [0.001, 6.521, 5.672], [-0.008, 8.169, 7.94], [2.307, 9.74, 7.92], [2.313, 11.449, 5.709], [4.617, 0.006, 1.111], [4.613, 1.603, 3.398], [6.923, 3.266, 3.409], [6.925, 4.93, 1.101], [4.617, -0.008, 5.674], [4.615, 1.654, 7.929], [6.921, 3.252, 7.941], [6.923, 4.937, 5.714], [4.616, 6.519, 1.134], [4.656, 8.141, 3.405], [6.926, 9.787, 3.404], [6.883, 11.409, 1.132], [4.615, 6.521, 5.672], [4.623, 8.166, 7.94], [6.923, 9.779, 7.937], [6.912, 11.426, 5.672]]}}, "superlattice_before_relaxing": {"cell_A": [[9.231, 0.0, 0.0], [0.0, 13.054, 0.0], [0.0, 0.0, 36.606]], "symbols": ["In", "Sb", "In", "Sb", "In", "Sb", "In", "Sb", "In", "Sb", "In", "Sb", "In", "Sb", "In", "Sb", "In", "Sb", "In", "Sb", "In", "Sb", "In", "Sb", "In", "Sb", "In", "Sb", "In", "Sb", "In", "Sb", "In", "Sb", "In", "Sb", "In", "Sb", "In", "Sb", "In", "Sb", "In", "Sb", "In", "Sb", "In", "Sb", "In", "Sb", "In", "Sb", "In", "Sb", "In", "Sb", "In", "Sb", "In", "Sb", "In", "Sb", "In", "Sb", "Hg", "Te", "Hg", "Te", "Mg", "Te", "Mg", "Te", "Mg", "Te", "Hg", "Te", "Mg", "Te", "Mg", "Te", "Mg", "Te", "Hg", "Te", "Mg", "Te", "Mg", "Te", "Mg", "Te", "Mg", "Te", "Mg", "Te", "Mg", "Te", "Hg", "Te", "Hg", "Te", "Mg", "Te", "Mg", "Te", "Mg", "Te", "Hg", "Te", "Mg", "Te", "Mg", "Te", "Mg", "Te", "Hg", "Te", "Mg", "Te", "Mg", "Te", "Mg", "Te", "Mg", "Te", "Mg", "Te", "Mg", "Te"], "positions_A": [[0.0, 0.0, 1.154], [0.0, 1.632, 3.461], [2.308, 3.264, 3.461], [2.308, 4.895, 1.154], [0.0, 0.0, 5.769], [0.0, 1.632, 8.077], [2.308, 3.264, 8.077], [2.308, 4.895, 5.769], [0.0, 0.0, 10.384], [0.0, 1.632, 12.692], [2.308, 3.264, 12.692], [2.308, 4.895, 10.384], [0.0, 0.0, 15.0], [0.0, 1.632, 17.307], [2.308, 3.264, 17.307], [2.308, 4.895, 15.0], [0.0, 6.527, 1.154], [0.0, 8.159, 3.461], [2.308, 9.79, 3.461], [2.308, 11.422, 1.154], [0.0, 6.527, 5.769], [0.0, 8.159, 8.077], [2.308, 9.79, 8.077], [2.308, 11.422, 5.769], [0.0, 6.527, 10.384], [0.0, 8.159, 12.692], [2.308, 9.79, 12.692], [2.308, 11.422, 10.384], [0.0, 6.527, 15.0], [0.0, 8.159, 17.307], [2.308, 9.79, 17.307], [2.308, 11.422, 15.0], [4.615, 0.0, 1.154], [4.615, 1.632, 3.461], [6.923, 3.264, 3.461], [6.923, 4.895, 1.154], [4.615, 0.0, 5.769], [4.615, 1.632, 8.077], [6.923, 3.264, 8.077], [6.923, 4.895, 5.769], [4.615, 0.0, 10.384], [4.615, 1.632, 12.692], [6.923, 3.264, 12.692], [6.923, 4.895, 10.384], [4.615, 0.0, 15.0], [4.615, 1.632, 17.307], [6.923, 3.264, 17.307], [6.923, 4.895, 15.0], [4.615, 6.527, 1.154], [4.615, 8.159, 3.461], [6.923, 9.79, 3.461], [6.923, 11.422, 1.154], [4.615, 6.527, 5.769], [4.615, 8.159, 8.077], [6.923, 9.79, 8.077], [6.923, 11.422, 5.769], [4.615, 6.527, 10.384], [4.615, 8.159, 12.692], [6.923, 9.79, 12.692], [6.923, 11.422, 10.384], [4.615, 6.527, 15.0], [4.615, 8.159, 17.307], [6.923, 9.79, 17.307], [6.923, 11.422, 15.0], [9.228, 13.04, 19.587], [0.002, 1.616, 21.902], [2.309, 3.271, 21.871], [2.308, 4.933, 19.561], [9.222, 13.005, 24.156], [9.228, 1.67, 26.358], [2.308, 3.25, 26.401], [2.308, 4.941, 24.176], [0.002, 6.52, 19.595], [9.199, 8.148, 21.864], [2.314, 9.777, 21.861], [2.34, 11.423, 19.548], [0.001, 6.521, 24.133], [9.223, 8.169, 26.401], [2.307, 9.74, 26.381], [2.313, 11.449, 24.17], [4.617, 0.006, 19.572], [4.613, 1.603, 21.859], [6.923, 3.266, 21.871], [6.925, 4.93, 19.563], [4.617, 13.046, 24.136], [4.615, 1.654, 26.39], [6.921, 3.252, 26.402], [6.923, 4.937, 24.175], [4.616, 6.519, 19.595], [4.656, 8.141, 21.866], [6.926, 9.787, 21.865], [6.883, 11.409, 19.593], [4.615, 6.521, 24.133], [4.623, 8.166, 26.401], [6.923, 9.779, 26.398], [6.912, 11.426, 24.133], [9.228, 13.04, 28.66], [0.002, 1.616, 30.975], [2.309, 3.271, 30.943], [2.308, 4.933, 28.634], [9.222, 13.005, 33.229], [9.228, 1.67, 35.431], [2.308, 3.25, 35.474], [2.308, 4.941, 33.249], [0.002, 6.52, 28.668], [9.199, 8.148, 30.937], [2.314, 9.777, 30.934], [2.34, 11.423, 28.62], [0.001, 6.521, 33.205], [9.223, 8.169, 35.474], [2.307, 9.74, 35.454], [2.313, 11.449, 33.243], [4.617, 0.006, 28.644], [4.613, 1.603, 30.932], [6.923, 3.266, 30.943], [6.925, 4.93, 28.635], [4.617, 13.046, 33.208], [4.615, 1.654, 35.462], [6.921, 3.252, 35.474], [6.923, 4.937, 33.247], [4.616, 6.519, 28.668], [4.656, 8.141, 30.938], [6.926, 9.787, 30.937], [6.883, 11.409, 28.666], [4.615, 6.521, 33.206], [4.623, 8.166, 35.474], [6.923, 9.779, 35.471], [6.912, 11.426, 33.206]]}, "superlattice_after_relaxing": {"cell_A": [[9.231, 0.0, 0.0], [0.0, 13.054, 0.0], [0.0, 0.0, 36.606]], "symbols": ["In", "Sb", "In", "Sb", "In", "Sb", "In", "Sb", "In", "Sb", "In", "Sb", "In", "Sb", "In", "Sb", "In", "Sb", "In", "Sb", "In", "Sb", "In", "Sb", "In", "Sb", "In", "Sb", "In", "Sb", "In", "Sb", "In", "Sb", "In", "Sb", "In", "Sb", "In", "Sb", "In", "Sb", "In", "Sb", "In", "Sb", "In", "Sb", "In", "Sb", "In", "Sb", "In", "Sb", "In", "Sb", "In", "Sb", "In", "Sb", "In", "Sb", "In", "Sb", "Hg", "Te", "Hg", "Te", "Mg", "Te", "Mg", "Te", "Mg", "Te", "Hg", "Te", "Mg", "Te", "Mg", "Te", "Mg", "Te", "Hg", "Te", "Mg", "Te", "Mg", "Te", "Mg", "Te", "Mg", "Te", "Mg", "Te", "Mg", "Te", "Hg", "Te", "Hg", "Te", "Mg", "Te", "Mg", "Te", "Mg", "Te", "Hg", "Te", "Mg", "Te", "Mg", "Te", "Mg", "Te", "Hg", "Te", "Mg", "Te", "Mg", "Te", "Mg", "Te", "Mg", "Te", "Mg", "Te", "Mg", "Te"], "positions_A": [[-0.0, -0.025, 1.266], [0.0, 1.741, 3.458], [2.308, 3.383, 3.43], [2.308, 4.903, 1.062], [-0.001, 0.089, 5.753], [-0.001, 1.721, 8.061], [2.307, 3.353, 8.07], [2.307, 4.984, 5.761], [-0.002, 0.087, 10.365], [-0.002, 1.718, 12.672], [2.307, 3.352, 12.691], [2.305, 4.983, 10.381], [-0.003, 0.074, 14.969], [-0.005, 1.735, 17.248], [2.356, 3.277, 17.204], [2.309, 5.01, 14.984], [0.0, 6.501, 1.263], [0.0, 8.265, 3.459], [2.308, 9.908, 3.431], [2.307, 11.432, 1.067], [-0.001, 6.619, 5.759], [-0.002, 8.247, 8.072], [2.307, 9.878, 8.071], [2.307, 11.509, 5.761], [-0.002, 6.617, 10.383], [-0.002, 8.246, 12.695], [2.305, 9.882, 12.692], [2.305, 11.51, 10.38], [-0.003, 6.65, 15.031], [-0.002, 8.166, 17.398], [2.308, 9.759, 17.211], [2.316, 11.515, 15.002], [4.616, -0.027, 1.267], [4.615, 1.74, 3.46], [6.923, 3.382, 3.431], [6.923, 4.903, 1.065], [4.615, 0.09, 5.758], [4.614, 1.72, 8.07], [6.921, 3.353, 8.069], [6.922, 4.984, 5.761], [4.614, 0.087, 10.379], [4.614, 1.717, 12.69], [6.92, 3.353, 12.69], [6.922, 4.983, 10.38], [4.613, 0.121, 15.02], [4.611, 1.621, 17.404], [6.865, 3.278, 17.2], [6.915, 5.012, 14.981], [4.616, 6.5, 1.264], [4.615, 8.265, 3.458], [6.923, 9.906, 3.428], [6.924, 11.431, 1.064], [4.615, 6.618, 5.758], [4.614, 8.246, 8.069], [6.921, 9.88, 8.071], [6.922, 11.508, 5.76], [4.614, 6.615, 10.378], [4.613, 8.25, 12.683], [6.921, 9.882, 12.697], [6.922, 11.509, 10.383], [4.611, 6.657, 15.016], [4.612, 8.155, 17.393], [6.917, 9.761, 17.219], [6.909, 11.515, 15.008], [9.218, 13.132, 19.409], [-0.001, 1.505, 21.911], [2.294, 3.152, 21.908], [2.309, 4.87, 19.611], [9.224, 12.932, 24.172], [9.228, 1.601, 26.365], [2.314, 3.168, 26.406], [2.312, 4.868, 24.19], [0.001, 6.466, 19.623], [9.196, 8.059, 21.91], [2.313, 9.688, 21.864], [2.302, 11.39, 19.588], [0.001, 6.441, 24.176], [9.225, 8.104, 26.421], [2.305, 9.675, 26.389], [2.313, 11.374, 24.179], [4.626, -0.092, 19.622], [4.614, 1.507, 21.908], [6.935, 3.152, 21.906], [6.921, 4.868, 19.607], [4.623, 12.955, 24.184], [4.616, 1.576, 26.416], [6.915, 3.169, 26.407], [6.92, 4.864, 24.191], [4.614, 6.469, 19.631], [4.666, 8.066, 21.91], [6.937, 9.706, 21.877], [6.921, 11.361, 19.622], [4.616, 6.446, 24.173], [4.618, 8.102, 26.421], [6.922, 9.698, 26.39], [6.919, 11.349, 24.138], [9.227, 12.963, 28.66], [0.001, 1.543, 30.979], [2.313, 3.198, 30.921], [2.309, 4.868, 28.62], [9.225, 12.932, 33.224], [9.231, 1.584, 35.45], [2.309, 3.185, 35.456], [2.31, 4.866, 33.231], [0.002, 6.45, 28.673], [9.198, 8.068, 30.946], [2.32, 9.694, 30.916], [2.348, 11.355, 28.618], [0.003, 6.436, 33.208], [9.229, 8.121, 35.454], [2.309, 9.714, 35.462], [2.312, 11.375, 33.222], [4.627, -0.069, 28.664], [4.616, 1.521, 30.951], [6.919, 3.196, 30.923], [6.924, 4.864, 28.622], [4.625, 12.946, 33.218], [4.617, 1.585, 35.452], [6.925, 3.185, 35.461], [6.926, 4.861, 33.235], [4.617, 6.449, 28.674], [4.666, 8.058, 30.952], [6.931, 9.711, 30.921], [6.881, 11.328, 28.654], [4.618, 6.433, 33.215], [4.619, 8.122, 35.457], [6.924, 9.728, 35.449], [6.923, 11.352, 33.174]]}, "run_times": ["r²SCAN+rVV10 relaxation of a strained layer in VASP, 2 runs (4 to 32 atoms): 134 to 4,760 s each on 16 vCPUs (AMD EPYC, Intel Xeon).", "r²SCAN and HSE06 levels of a strained layer in VASP, 2 runs (4 to 32 atoms): 279 to 2,019 s each on 16 vCPUs (AMD EPYC).", "r²SCAN levels of a strained layer, without and with spin–orbit coupling, in VASP, 2 runs (4 to 32 atoms): 91 to 1,390 s each on 16 vCPUs (AMD EPYC).", "r²SCAN relaxation of the superlattice in VASP (128 atoms): 5,178 s on 60 vCPUs (AMD EPYC)."]}